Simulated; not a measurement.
{"formula": "AgSbS2", "space_group": "Pnma", "property": "refractive index and optical absorption", "method": {"name": "r²SCAN by independent particles, moved to HSE06's gap, without excitons, local fields, phonons or spin–orbit coupling", "program": "dft", "known_error": "In our tests on 54 crystals with direct gaps over 1.2 eV, it missed the refractive index measured below the gap by 3% on average, while Abbe numbers were about a quarter too high, and absorption near the edge was often only half the measured."}, "notes": ["Local fields would lower the index and the absorption most for light polarised perpendicular to its layers. In our tests on four layered semiconductors, that index less the one within the layers was 0.2 to 0.6 too high, so a large birefringence may be half the real one, and a small one many times too small or of the wrong sign. If p, d or f levels of Sb form a band edge, spin–orbit coupling mixes them, which can brighten a weak or forbidden transition, though not one that parity forbids, and can shrink the spread between polarisations.", "The onsets share the error of HSE06's gap. In our tests on 80 compounds of Cu or Ag, HSE06 missed the measured gap by 0.35 eV on average, and was usually too narrow.", "Coordinates of k are in the reciprocal axes of the conventional cell.", "The remaining notes are on the crystal's structure and ground state.", "r²SCAN puts Cu's and Ag's filled d levels too high, so such a compound's gap is typically 0.6 to 1.1 eV too narrow, and can close."], "caution": "Some of these results are doubtful; see the notes after them.", "structure": {"cell": {"a": 6.287, "b": 3.887, "c": 15.646}, "sites": [["Ag", "4c", 0.2281, 0.25, 0.1765], ["Sb", "4c", 0.2496, 0.25, 0.9396], ["S", "4c", 0.1336, 0.25, 0.5817], ["S", "4c", 0.3217, 0.25, 0.3335]], "relaxed_in": "r²SCAN", "starting_structure": "a calculated one from the Open Quantum Materials Database"}, "values": {"refractive_index_at_long_wavelengths": 3.02, "electronic_permittivity": 9.11, "refractive_index_at_589_nm": 3.63, "refractive_index_at_589_nm_by_polarisation": {"along a": 3.26, "along b": 3.9, "along c": 3.69}, "birefringence_at_long_wavelengths": 0.326, "birefringence_at_589_nm": 0.638, "abbe_number": null, "onset_of_direct_absorption_at_1_per_μm_eV": 2.12, "onset_above_band_gap_eV": 0.16, "onset_of_direct_absorption_at_10_per_μm_eV": 2.63, "direct_absorption_at_589_nm_per_μm": 0.7, "efficiency_of_an_ideal_solar_cell_0.5_μm_thick_by_direct_absorption_percent": 19.4}, "measured": ["Measured on AgSbS2 (miargyrite, C2/c): size of the birefringence 0.45 (at 589 nm)."], "ground_state": {"method": "r²SCAN", "program": "dft", "energy_above_hull_meV_per_atom": 16, "magnetic_order": "none"}, "notes_on_the_results": {"notes": ["Every transition is moved up by 0.49 eV, which makes the least direct gap 1.98 eV, as in HSE06. That is also its band gap, to within 0.02 eV.", "The transition across r²SCAN's least direct gap, at a point near k = (0.19, 0, 0), is weak: its Kane energy 2|p|²/m is 0.20 eV, as a mean over polarisations (0.59 along a, 0.00 along b and 0.00 along c). The first transition at that point whose mean Kane energy is 1 eV or more lies 0.62 eV higher.", "Some polarisation reaches 1 per μm at 2.03 eV, and at 2.18 eV all of them do, a spread of 0.15 eV. By axis, it is first reached at 2.03 eV along a, 2.11 eV along b and 2.18 eV along c.", "Up to 9 eV, the mean ε₂, smoothed by 0.1 eV, has peaks of 13 at 3.2 eV and 13 at 3.8 eV.", "Light of 589 nm lies above the direct gap, so the index there is the real part of a complex one, which we haven't tested and which can change fast with the wavelength. The mean index rises by 0.5666 from 656 to 486 nm, for an Abbe number of 4.7, which doesn't count, since the crystal absorbs at or near those wavelengths.", "Sunlight (AM1.5G) offers 15.4 mA/cm² above the band gap of 1.96 eV, of which a film 500 nm thick on a mirror, with no reflection at its front, absorbs 12.7. With only the radiative loss of a perfect absorber with that gap, a film's efficiency would be 19.4%.", "The remaining notes are on the crystal's structure and ground state.", "The crystal lies 16 meV per atom above another structure of this formula, a measured one (COD 9002733) in space group C2/c."]}, "run_times": {"this_property": ["HSE06 single point with band energies (16 atoms, 64 k-points, bands at 4 k-points): 33 s on 32 vCPUs (AMD EPYC).", "r²SCAN single point with independent-particle optics (16 atoms, 48 k-points, 24-point k-mesh for the optics, 163 bands, k·p interpolation between the k-points): 2.4 min on 4 vCPUs (Intel Xeon).", "r²SCAN single point with independent-particle optics (16 atoms, 48 k-points, 1 k-point for the optics, 24 empty bands): 44 s on 4 vCPUs (Intel Xeon).", "Together these used 30 vCPU-minutes."]}}